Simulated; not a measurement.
{"formula": "ZnAlSbTe", "space_group": "R3m", "property": "point defect", "of": {"defect": "C on Sb's site"}, "method": {"name": "HSE06 supercell at one k-point, with the atoms held where r²SCAN+rVV10 left them after a search in PBEsol, and corrected for its size", "program": "VASP 6.6.1, with our DFT code for the band gap and the permittivities, and pydefect 0.10.1 for the correction", "known_error": "Only two deep acceptors' levels were checked, which were 0.06 and 0.13 eV deeper than measured."}, "notes": ["Charges from +1 to −1 were calculated, in a supercell of 48 atoms whose images lie 11.5 Å apart. There, at one mean-value k-point, away from Γ, VASP relaxed eight defect structures with PBEsol, and then, with r²SCAN+rVV10, the best at each charge that the defect held. A relaxation stops, often at its first step in the second functional, once it is predicted to gain under 4 meV more in the first or 8 meV in the second, and that gain is counted. One that runs out of steps may have up to 50 meV left. The size correction (after Kumagai and Oba) uses a static permittivity of 11.0 to 11.2 by axis.", "Only the nearest neighbours are listed, so longer bonds may be left out.", "A shallow level's depth isn't the hybrid's own, since the model takes its mass and permittivity from the study in r²SCAN.", "The remaining notes are on the crystal's structure and ground state.", "The gap in r²SCAN+rVV10 is typically 20 to 30% too narrow, by our tests.", "With spin–orbit coupling a gap in r²SCAN+rVV10 is usually too narrow, so it needn't be nearer the real one than the gap without."], "caution": "Some of these results are doubtful; see the notes after them.", "values": {"host_band_gap_eV": 2.05, "stable_charges": [0, -1], "transition_levels": [{"charges": "0/-1", "above_valence_band_eV": 0.05, "below_conduction_band_eV": 2.0, "kind": "shallow acceptor"}]}, "structure": {"cell": {"a": 4.33, "c": 21.197}, "sites": [["Zn", "3a", 0, 0, 0], ["Al", "3a", 0, 0, 0.4969], ["Sb", "3a", 0, 0, 0.1229], ["Te", "3a", 0, 0, 0.6225]], "relaxed_in": "r²SCAN+rVV10", "starting_structure": "a calculated one from the Alexandria database"}, "ground_state": {"method": "r²SCAN+rVV10", "program": "our DFT code", "energy_above_hull_meV_per_atom": 9, "magnetic_order": "none"}, "notes_on_the_results": {"notes": ["VASP then ran HSE06 on two of the defect's structures and on the perfect cell, with the atoms held. Those are the states that were stable in r²SCAN or might become so, and the hybrid hasn't tested any other charge. The valence-band top is the perfect cell's highest level, moved by r²SCAN's step from its k-point to the true top, and the gap of 2.1 eV is HSE06's by our DFT code. These values leave out spin–orbit coupling, which narrows the ground state's gap by 0.22 eV.", "As the Fermi level rises through the gap, the defect's charge goes from 0 to −1. (0/−1) is shallow: no deeper state of its hole was found, and a hydrogen-like model with a calculated band mass of 0.49 free-electron masses binds it by roughly 0.054 eV. No positive state was found to be stable in the gap.", "Counting from the valence-band top, the study from r²SCAN+rVV10's energies, in the same gap, has (0/−1) shallow, about 0.054 eV from the valence-band top by a hydrogen-like model.", "At a charge of −1, it has 3 Al at 2.01 Å and 1 Zn at 2.05 Å, where Sb had 1 Zn at 2.60 Å and 3 Al at 2.64 Å.", "In HSE06 some of the charge is in a band at a charge of 0, so that state is left out.", "These further numbers aren't settled. A state at a charge of 0 isn't counted, since some of the charge is in a band. If it is counted, then by HSE06's own states, at 0 and −1, (0/−1) lies 0.14 eV above the valence-band top. The energy of so spread a hole depends on the cell. At its one k-point, the perfect crystal's highest filled level lies 0.16 eV below the valence-band top, and the hole gains up to 0.10 eV by exchange with itself."]}, "run_times": {"this_property": ["Our DFT code, r²SCAN single point, 2 runs (4 atoms): 4 s (108 k-points) and 7 s (392 k-points) on 4 vCPUs (Intel Xeon 6975P-C).", "Our DFT code, r²SCAN single point with band energies, 3 runs (4 atoms): from 6 s (196 k-points, bands at 4 k-points) to 7 s (108 k-points, bands at 9 k-points) on 4 vCPUs, summing to 20 s.", "Our DFT code, HSE06 single point (4 atoms, 108 k-points): 27 s on 16 vCPUs (AMD EPYC).", "Our DFT code, r²SCAN DFPT Γ-point phonons, permittivity and Born charges with their ground state (4 atoms, 196 k-points, further k-points of its own for the field's response): 30 s on 16 vCPUs (AMD EPYC).", "pydefect, finite-size charge corrections, 8 runs: 2 to 3 s each on 4 vCPUs (AMD EPYC), summing to 17 s.", "Its runs, timed or not, include those on the perfect crystal, and the semilocal search for the defect's structures."]}}